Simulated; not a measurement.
{"formula": "RbCuPaSe3", "space_group": "Cmcm", "property": "band gap", "method": {"name": "HSE06, without phonons or spin–orbit coupling", "program": "dft", "known_error": "We have no test on such magnets, and in our tests on four magnetic dioxides of actinides HSE06 missed the measured gap by 0.3 eV on average."}, "notes": ["Whether the gap is direct is judged in the zone of the magnetic cell, which is twice as large as the crystal's primitive cell and folds its bands.", "HSE06 with spin–orbit coupling isn't set up here for magnets.", "Spin–orbit coupling, which is left out, splits a partly filled f shell, and may change this gap markedly.", "The remaining notes are on the crystal's structure and ground state.", "Few compounds of Pa have been made, so a missing competing phase is likelier than usual.", "A partly filled 5f shell has several states in r²SCAN, and a calculation can end in one that is up to 0.1 eV per atom above the lowest, with another gap and another ranking of the magnetic orders.", "r²SCAN puts the filled 5f levels of protactinium too high and the empty ones too low, so the real gap may be much wider than r²SCAN's.", "r²SCAN+rVV10 can choose the wrong magnetic order, or give one to a crystal that really has none."], "caution": "The crystal's structure or ground state is in some doubt; see the notes after the results.", "values": {"band_gap_eV": 2.11, "gap_type": "indirect", "least_direct_gap_eV": 2.14, "band_gap_with_spin_orbit_eV": null}, "structure": {"cell": {"a": 4.157, "b": 14.846, "c": 10.775}, "sites": [["Rb", "4c", 0, 0.2565, 0.25], ["Cu", "4c", 0, 0.5337, 0.25], ["Pa", "4a", 0, 0, 0], ["Se", "4c", 0, 0.9384, 0.25], ["Se", "8f", 0, 0.3745, 0.5625]], "relaxed_in": "r²SCAN+rVV10", "starting_structure": "a calculated one from the Open Quantum Materials Database"}, "ground_state": {"method": "r²SCAN+rVV10", "program": "dft", "energy_above_hull_meV_per_atom": 0, "band_gap_eV": 0.77, "band_gap_with_spin_orbit_eV": 0.62, "magnetic_order": "antiferromagnetic"}, "notes_on_the_results": {"notes": ["The remaining notes are on the crystal's structure and ground state.", "The ground state's moments on protactinium are the spins alone, without the orbital moments that spin–orbit coupling brings. The real moments on protactinium, and their order, may be quite different, or they may vanish.", "The ground state's band edges weren't searched for again with spin–orbit coupling, so its gap with that may be too wide."]}, "run_times": {"this_property": ["HSE06 single point with band energies, 2 runs (24 atoms, 12 k-points, bands at 9 k-points, spin-polarised): 15 to 23 min each on 32 vCPUs (Intel Xeon).", "PBEsol+U single point, 2 runs (24 atoms, 4 k-points, spin-polarised): 32 s to 12 min each on 4 vCPUs (Intel Xeon).", "PBEsol+U search for the lowest filling of the orbitals (24 atoms, 4 k-points, spin-polarised, light settings): 5.5 min on 4 vCPUs (Intel Xeon).", "Together these used 21 vCPU-hours."]}}